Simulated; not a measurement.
{"material": "amorphous SiO₂/largely crystalline HfO₂ with an oxide layer of Mo", "family": "dipole layers between amorphous silica and largely crystalline hafnia", "design": {"dopant": "Mo", "codopant": null, "share": 50}, "added_cations_1e14_per_cm2": {"Mo": 7.26}, "method": "Learned potentials made this structure. NEP89 quenched the two films, and PET-MAD relaxed them, and then, with every mass set to 25 u, melted the middle of the stack at 5000 K, held it at 3200 K for 4.5 ps, cooled it to 1400 K in 9 ps and then to 100 K, and relaxed it. r²SCAN at 500 eV (PAW, Γ point, dipole correction) then relaxed it for up to 12 steps, towards 0.12 eV/Å. Atoms tagged 0 stayed where the potentials put them, and those tagged 2 moved as one body. The undoped stacks' and crystalline oxides' values were calculated beforehand in the DFT code, with the same PAW files. A threshold shift is the vacuum step of a blank, which is the same stack with a layer of HfO₂, less this stack's.", "check_against_measurements": "This method missed its check: for six elements, differences between mean shifts were 0.32 V off, where 0.25 was allowed and predicting no change gives 0.44. That supports a large change's direction, and not its size. The other quantities are unchecked. No measured shift was compared for Mo.", "limits": "There is no silicon channel, gate metal or fixed charge, and the layer was put at the interface by hand. The potentials have no explicit long-range electrostatics. PET-MAD's energies favour large dipoles more than r²SCAN's do, so it probably exaggerates differences between layers. The slab's free faces can set its gap. The melt's height is fixed by an assumed volume for each oxide, which the added thickness mostly repeats.", "note": "This is one small glass. Its step scatters from glass to glass by 0.6 to 1.2 V, depending on the layer, so only the mean of many is a prediction. A state's shares are as the DFT code divides it among the atoms, and another division would give other shares.", "zero_of_the_shifts": "The blank only adds HfO₂ to HfO₂, which should shift nothing, yet its vacuum step lies 0.26 ± 0.05 V from that of the stack with no layer, for an unknown cause. So the zero of these shifts is unsure by about that much, and those from the blank were mostly more negative than the measured ones. This layer's mean shift is negative from the blank and positive from the stack with no layer, so the calculation doesn't show which way it moves a threshold.", "threshold_shift_of_all_cells_V": {"mean": -0.252, "standard_error": 0.083, "cells": 124, "mean_from_the_stack_with_no_layer": 0.008}, "r2SCAN": {"vacuum_step_hafnia_less_silica_eV": -0.467, "slab_gap_eV": 2.366, "highest_filled_state_shares": {"O": 0.95, "Si": 0.0, "Hf": 0.05, "Mo": 0.01}, "lowest_empty_state_shares": {"O": 0.38, "Si": 0.0, "Hf": 0.03, "Mo": 0.59}, "threshold_shift_V": -0.961, "largest_force_left_eV_per_angstrom": 0.403, "dopants": {"Mo": {"effective_coordination_number": 3.95, "oxygen_bond_angstrom": 1.785, "share_of_its_oxygens_on_Si": 0.19, "share_of_its_oxygens_on_Hf": 0.41}}, "Si_O_Si_bridges": 45, "oxygens_on_one_Si": 6, "O_O_bonds": 0}, "structure_from_the_learned_potentials": {"cell_angstrom": [10.5, 10.5, 31.0], "elements": "O Si Si Si O O O Si O O O Si Si O Si O Si Si Si O Si O O Si O O O Si Si O O O O O Si O O Si O O Si O O O O Si O O Si O O O O Si O Si O O O Si Si O O Si O O O O O O O O O O O O O O O Hf O O O Hf O O O Hf O O Hf O Hf O O O O Hf O O O Hf O O Hf O O Hf Hf Hf O O O Hf O Hf O O O O O Hf Hf Hf Hf O O O Hf Hf O O Hf O O O Hf Hf Hf O Hf O O O O O Mo O O Mo Mo O O O O O O O O O O O O Mo Mo O O Mo Mo O O O O O O Mo", "tags": "00111100000110111001000110100110001110100111110011010100111110001101111012212111111212121221211121122221122121122121221212122111122212221121222111111111111111111111111111111111", "positions_angstrom": [[3.377, 3.662, 5.975], [4.443, 4.417, 6.959], [7.311, 6.772, 8.981], [2.7, 0.046, 13.495], [6.49, 6.966, 17.634], [7.133, 6.068, 10.398], [4.053, 10.207, 8.424], [3.452, 9.07, 7.421], [10.32, 10.194, 5.789], [0.429, 7.787, 7.072], [9.6, 4.135, 7.287], [5.221, 8.955, 12.277], [4.772, 0.083, 9.769], [0.727, 4.237, 5.332], [6.512, 2.067, 10.594], [3.551, 0.746, 10.556], [9.428, 8.685, 10.035], [1.226, 7.245, 8.421], [0.24, 4.218, 8.405], [5.123, 2.885, 10.894], [5.361, 7.169, 6.904], [0.87, 9.965, 8.244], [9.397, 2.346, 5.298], [7.924, 10.112, 12.244], [0.888, 1.262, 10.028], [4.699, 8.564, 6.517], [10.096, 2.573, 12.213], [9.644, 3.925, 5.7], [10.428, 0.563, 8.919], [3.659, 5.056, 13.007], [9.243, 10.263, 9.588], [4.219, 6.012, 6.836], [7.773, 5.666, 7.931], [6.551, 6.678, 5.912], [2.225, 1.568, 10.881], [7.502, 3.36, 10.511], [10.251, 3.832, 9.884], [0.819, 9.331, 6.744], [1.566, 4.201, 14.811], [2.749, 7.837, 8.259], [1.814, 3.294, 6.178], [8.383, 7.934, 9.085], [1.993, 1.046, 12.424], [1.124, 7.388, 16.58], [6.266, 4.986, 12.437], [4.827, 5.751, 12.125], [6.019, 4.172, 6.567], [0.948, 5.666, 8.517], [9.319, 1.901, 13.47], [5.986, 1.105, 9.378], [9.992, 1.498, 7.666], [8.808, 8.908, 11.532], [1.41, 1.772, 5.768], [4.029, 3.822, 10.108], [2.364, 9.515, 6.293], [7.235, 5.285, 6.422], [5.277, 9.354, 10.695], [2.614, 3.134, 10.585], [0.37, 7.922, 9.756], [10.211, 4.023, 11.493], [7.449, 4.795, 11.32], [4.112, 3.984, 8.484], [5.928, 7.349, 8.431], [10.37, 1.303, 6.084], [6.672, 9.315, 12.901], [1.028, 4.775, 12.069], [1.483, 3.366, 7.776], [7.243, 0.944, 11.524], [4.905, 7.359, 12.359], [8.942, 4.946, 11.91], [4.31, 5.344, 10.626], [8.346, 4.826, 5.305], [7.496, 2.922, 16.485], [3.39, 5.38, 23.884], [10.389, 0.129, 23.881], [8.562, 1.849, 21.845], [6.888, 7.907, 23.694], [1.79, 3.914, 21.788], [1.537, 9.174, 21.674], [3.263, 7.9, 21.595], [6.051, 4.396, 18.212], [5.342, 3.74, 14.81], [1.937, 9.292, 18.573], [10.39, 3.906, 25.27], [0.032, 1.34, 20.105], [8.638, 2.612, 25.641], [0.477, 10.1, 16.409], [1.639, 1.242, 24.164], [8.898, 8.143, 17.323], [5.138, 7.864, 25.65], [3.39, 3.904, 25.267], [5.364, 9.249, 18.5], [5.141, 1.241, 24.164], [3.914, 6.393, 17.471], [10.225, 4.302, 20.459], [3.21, 6.669, 14.772], [3.388, 2.653, 23.681], [0.148, 8.229, 18.219], [5.074, 1.433, 22.028], [1.643, 5.052, 25.701], [3.389, 0.126, 23.878], [8.639, 6.498, 24.181], [1.638, 2.612, 25.635], [3.629, 3.531, 16.967], [1.414, 5.316, 20.334], [8.64, 10.308, 25.698], [10.39, 5.382, 23.889], [7.06, 8.192, 21.645], [10.388, 9.161, 25.277], [1.683, 0.112, 20.277], [5.195, 7.318, 21.943], [5.139, 2.611, 25.636], [10.382, 2.657, 23.683], [10.289, 8.025, 21.535], [5.14, 5.051, 25.7], [8.674, 0.302, 20.305], [10.38, 7.908, 23.695], [8.637, 7.865, 25.656], [6.654, 10.071, 20.858], [6.888, 2.655, 23.682], [10.18, 9.446, 19.78], [8.639, 1.245, 24.167], [6.586, 3.193, 21.658], [5.142, 6.493, 24.178], [6.891, 3.904, 25.269], [8.816, 9.429, 21.835], [1.557, 6.637, 22.018], [4.97, 4.105, 22.065], [5.112, 0.432, 19.886], [3.389, 9.16, 25.273], [6.891, 5.38, 23.886], [1.64, 10.307, 25.695], [0.043, 2.74, 21.56], [5.138, 10.307, 25.696], [1.637, 7.865, 25.648], [8.641, 5.053, 25.702], [3.663, 8.234, 18.394], [3.493, 2.821, 21.509], [6.89, 9.159, 25.276], [1.72, 1.405, 22.025], [1.64, 6.494, 24.178], [6.89, 0.127, 23.881], [3.387, 7.905, 23.693], [8.651, 6.871, 22.108], [8.742, 5.378, 18.222], [3.032, 6.934, 19.852], [7.155, 8.752, 17.549], [8.96, 0.338, 13.263], [0.183, 6.964, 19.762], [7.018, 3.844, 14.932], [2.189, 7.983, 15.286], [5.595, 1.286, 17.871], [7.504, 7.44, 19.825], [2.639, 0.937, 14.895], [8.104, 2.171, 19.061], [7.984, 2.798, 13.678], [3.764, 9.443, 20.407], [0.894, 6.748, 13.949], [7.266, 4.772, 20.505], [5.795, 2.447, 19.968], [1.575, 5.04, 18.193], [3.251, 1.402, 19.926], [3.394, 4.246, 19.839], [6.687, 2.627, 18.156], [1.901, 5.342, 13.627], [1.789, 9.246, 13.928], [10.265, 1.944, 14.806], [3.328, 4.774, 18.063], [1.05, 1.14, 15.884], [6.738, 9.353, 16.043], [4.112, 9.892, 13.04], [3.323, 8.858, 16.297], [7.829, 10.166, 18.531], [1.288, 2.026, 17.283], [7.485, 5.46, 15.075], [7.308, 5.786, 18.974]]}, "structure_after_r2SCAN": {"cell_angstrom": [10.5, 10.5, 31.0], "elements": "O Si Si Si O O O Si O O O Si Si O Si O Si Si Si O Si O O Si O O O Si Si O O O O O Si O O Si O O Si O O O O Si O O Si O O O O Si O Si O O O Si Si O O Si O O O O O O O O O O O O O O O Hf O O O Hf O O O Hf O O Hf O Hf O O O O Hf O O O Hf O O Hf O O Hf Hf Hf O O O Hf O Hf O O O O O Hf Hf Hf Hf O O O Hf Hf O O Hf O O O Hf Hf Hf O Hf O O O O O Mo O O Mo Mo O O O O O O O O O O O O Mo Mo O O Mo Mo O O O O O O Mo", "tags": "00111100000110111001000110100110001110100111110011010100111110001101111012212111111212121221211121122221122121122121221212122111122212221121222111111111111111111111111111111111", "positions_angstrom": [[3.377, 3.662, 5.975], [4.443, 4.417, 6.959], [7.277, 6.729, 9.015], [2.685, 0.063, 13.564], [6.579, 7.457, 17.799], [6.98, 5.981, 10.385], [4.053, 10.207, 8.424], [3.452, 9.07, 7.421], [10.32, 10.194, 5.789], [0.429, 7.787, 7.072], [9.6, 4.135, 7.287], [5.211, 8.978, 12.312], [4.748, 0.08, 9.784], [0.727, 4.237, 5.332], [6.47, 2.053, 10.611], [3.511, 0.738, 10.545], [9.429, 8.697, 10.071], [1.226, 7.245, 8.421], [0.24, 4.218, 8.405], [5.082, 2.878, 10.89], [5.361, 7.169, 6.904], [0.87, 9.965, 8.244], [9.397, 2.346, 5.298], [7.915, 10.156, 12.306], [0.846, 1.239, 10.066], [4.699, 8.564, 6.517], [10.047, 2.635, 12.234], [9.644, 3.925, 5.7], [10.428, 0.563, 8.919], [3.566, 5.246, 13.124], [9.214, 10.23, 9.504], [4.219, 6.012, 6.836], [7.773, 5.666, 7.931], [6.551, 6.678, 5.912], [2.194, 1.55, 10.911], [7.469, 3.333, 10.53], [10.261, 3.868, 9.902], [0.819, 9.331, 6.744], [1.473, 4.173, 14.853], [2.749, 7.837, 8.259], [1.814, 3.294, 6.178], [8.361, 7.857, 9.231], [1.978, 1.018, 12.446], [0.936, 7.766, 16.773], [6.17, 4.923, 12.451], [4.75, 5.774, 12.17], [6.019, 4.172, 6.567], [0.948, 5.666, 8.517], [9.238, 2.02, 13.512], [5.964, 1.098, 9.389], [9.992, 1.498, 7.666], [8.866, 9.014, 11.576], [1.41, 1.772, 5.768], [3.983, 3.816, 10.117], [2.364, 9.515, 6.293], [7.235, 5.285, 6.422], [5.249, 9.368, 10.726], [2.572, 3.117, 10.59], [0.37, 7.932, 9.757], [10.186, 4.087, 11.519], [7.379, 4.761, 11.341], [4.112, 3.984, 8.484], [5.928, 7.349, 8.431], [10.37, 1.303, 6.084], [6.673, 9.314, 12.928], [0.965, 4.857, 12.153], [1.483, 3.366, 7.776], [7.184, 0.944, 11.558], [4.912, 7.378, 12.363], [8.881, 4.997, 11.874], [4.207, 5.326, 10.689], [8.346, 4.826, 5.305], [7.144, 3.024, 16.354], [3.392, 6.044, 24.149], [10.391, 0.793, 24.146], [8.569, 2.476, 22.063], [6.89, 8.571, 23.958], [1.797, 4.546, 22.029], [1.537, 9.798, 21.894], [3.262, 8.506, 21.852], [6.286, 4.793, 18.361], [4.983, 3.176, 14.457], [1.952, 9.838, 18.765], [10.392, 4.57, 25.534], [0.055, 1.937, 20.365], [8.64, 3.276, 25.906], [0.475, 10.46, 16.566], [1.641, 1.906, 24.428], [8.895, 8.786, 17.576], [5.14, 8.528, 25.914], [3.392, 4.568, 25.531], [5.339, 9.712, 18.718], [5.143, 1.906, 24.428], [4.012, 6.873, 17.809], [10.231, 4.901, 20.697], [3.012, 6.626, 15.142], [3.39, 3.317, 23.945], [0.15, 8.829, 18.452], [5.102, 2.108, 22.288], [1.645, 5.716, 25.965], [3.391, 0.79, 24.142], [8.641, 7.162, 24.445], [1.64, 3.276, 25.899], [3.634, 4.099, 17.122], [1.407, 5.931, 20.581], [8.642, 10.973, 25.962], [10.392, 6.046, 24.153], [7.046, 8.765, 21.894], [10.39, 9.826, 25.541], [1.715, 0.727, 20.518], [5.185, 7.906, 22.226], [5.141, 3.275, 25.9], [10.384, 3.321, 23.947], [10.289, 8.658, 21.785], [5.142, 5.715, 25.964], [8.642, 0.913, 20.513], [10.382, 8.573, 23.959], [8.638, 8.53, 25.92], [6.607, 10.599, 21.153], [6.89, 3.319, 23.946], [10.154, 10.07, 19.958], [8.641, 1.909, 24.431], [6.61, 3.723, 21.902], [5.143, 7.158, 24.442], [6.893, 4.568, 25.533], [8.815, 10.051, 22.034], [1.547, 7.266, 22.279], [4.985, 4.706, 22.154], [5.161, 0.968, 20.057], [3.391, 9.824, 25.537], [6.893, 6.044, 24.15], [1.642, 10.971, 25.959], [0.047, 3.351, 21.806], [5.14, 10.971, 25.96], [1.638, 8.53, 25.912], [8.643, 5.717, 25.966], [3.643, 8.733, 18.638], [3.484, 3.429, 21.784], [6.891, 9.824, 25.54], [1.727, 2.024, 22.273], [1.641, 7.159, 24.442], [6.892, 0.791, 24.146], [3.389, 8.569, 23.957], [8.669, 7.496, 22.358], [8.887, 6.07, 18.515], [3.023, 7.487, 20.132], [7.128, 9.264, 17.78], [8.893, 0.443, 13.333], [0.211, 7.594, 20.021], [6.545, 3.74, 14.761], [2.12, 8.089, 15.508], [5.477, 1.826, 18.135], [7.425, 7.955, 20.069], [2.62, 1.028, 14.905], [8.368, 2.697, 18.858], [7.919, 2.945, 13.647], [3.756, 10.0, 20.616], [0.772, 6.779, 14.133], [7.335, 5.281, 20.698], [6.28, 2.75, 20.194], [1.54, 5.611, 18.416], [3.324, 1.981, 20.207], [3.409, 4.752, 20.02], [6.79, 3.041, 18.22], [1.795, 5.413, 13.764], [1.806, 9.26, 14.036], [10.181, 2.104, 14.84], [3.282, 5.282, 18.274], [1.064, 1.435, 15.898], [6.712, 9.886, 16.278], [4.1, 9.91, 13.079], [3.262, 9.025, 16.447], [7.701, 10.707, 18.83], [1.387, 2.397, 17.225], [6.527, 5.402, 15.055], [7.387, 6.306, 19.201]]}, "run_times": ["melt and quench of 2 cells with the learned potential PET-MAD, 64 runs (176 atoms): 2,245 to 7,920 s each on 4 vCPUs (AMD EPYC, Intel Xeon).", "r²SCAN relaxation, 128 runs (176 atoms): 134 to 1,519 s each on 16 vCPUs (AMD EPYC, Intel Xeon).", "HSE06 single point, 4 runs (176 atoms): 613 to 1,022 s each on 16 vCPUs (AMD EPYC, Intel Xeon)."]}